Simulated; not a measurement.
{"formula": "Ca2PtZn4Ge3", "space_group": "P-4m2", "property": "band gap", "method": {"name": "HSE06, without phonons or spin–orbit coupling", "program": "dft", "known_error": "In our tests HSE06 closed several narrow gaps, of up to 0.3 eV, and an optical one of 0.75 eV. A zero can also be false where the real crystal has a lower symmetry."}, "values": {"band_gap_eV": 0.0, "band_gap_with_spin_orbit_eV": null}, "structure": {"cell": {"a": 4.135, "c": 10.842}, "sites": [["Ca", "2g", 0, 0.5, 0.2443], ["Pt", "1a", 0, 0, 0], ["Zn", "1c", 0.5, 0.5, 0.5], ["Zn", "1d", 0, 0, 0.5], ["Zn", "2g", 0, 0.5, 0.8624], ["Ge", "1b", 0.5, 0.5, 0], ["Ge", "2g", 0, 0.5, 0.638]], "relaxed_in": "r²SCAN", "starting_structure": "a calculated one from the Alexandria database"}, "ground_state": {"method": "r²SCAN", "program": "dft", "energy_above_hull_meV_per_atom": 65, "band_gap_eV": 0.0, "band_gap_with_spin_orbit_eV": 0.0, "magnetic_order": "none"}, "notes_on_the_results": {"notes": ["HSE06 with spin–orbit coupling wasn't run, since so plain a metal would have no gap with it either."]}, "run_times": {"this_property": ["HSE06 single point with band energies (10 atoms, 147 k-points, bands at 8 k-points): 33 s on 16 vCPUs (AMD EPYC)."]}}